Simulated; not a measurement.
{"formula": "(O2)Bi2F6", "space_group": "Cmce", "property": "electric field gradients and quadrupole couplings", "method": {"name": "r²SCAN+rVV10", "program": "dft", "known_error": "In our tests on 74 crystals, none a known magnet or with a U, 83 quadrupole couplings lay typically 10% from the measured ones, but small ones can be far off, and in four salts with nearly degenerate d orbitals Fe's Mössbauer splittings were mostly 1.6 to 3 times too large."}, "notes": ["The gradients are for atoms at rest. Vzz is the tensor's principal value of largest size. A coupling is the size of eQVzz/h, for the isotope's tabulated quadrupole moment Q (Stone, IAEA, INDC(NDS)-0833, 2021, and for Bi arXiv:2503.19488). A site's number counts its element's sites in the structure's order. The gradients are calculated with harder PAW data than usual, which can change the gradients at elements other than Bi by about a tenth.", "Spin–orbit coupling is left out, which can move the gradients at and beside Bi. In our tests it moved some heavy elements' by next to nothing, and Bi's in Bi₂Se₃ by over half.", "The gradients are those of the magnetic state, whose order, uneven filling of the orbitals or slight distortion can give a site a gradient or an asymmetry that the structure's symmetry forbids. Where it makes a site's atoms differ, the largest is given. An NQR line leaves out the hyperfine field of that order, which would split it.", "The remaining notes are on the crystal's structure and ground state.", "Where the moments lie on non-metals, the gap in r²SCAN+rVV10 can be far narrower than a hybrid functional's.", "r²SCAN+rVV10 can choose the wrong magnetic order, or give one to a crystal that really has none."], "values": {"sites": {"Bi": {"Vzz_1e21_V_per_m2": -40.2, "asymmetry": 0.22, "Vzz_axis": "along b", "isotope": "209Bi", "quadrupole_coupling_size_MHz": 411, "highest_NQR_line_MHz": 68.2}, "O": {"Vzz_1e21_V_per_m2": 14.1, "asymmetry": 0.09, "isotope": "17O", "quadrupole_coupling_size_MHz": 8.73, "highest_NQR_line_MHz": 2.61}, "F1": {"Vzz_1e21_V_per_m2": 10.4, "asymmetry": 0.24}, "F2": {"Vzz_1e21_V_per_m2": 8.7, "asymmetry": 0.37}}}, "structure": {"cell": {"a": 8.729, "b": 9.365, "c": 7.394}, "sites": [["Bi", "8e", 0.25, 0.1912, 0.25], ["O", "8f", 0, 0.0178, 0.0779], ["F", "8f", 0, 0.2375, 0.303], ["F", "16g", 0.2169, 0.1311, 0.5764]], "relaxed_in": "r²SCAN+rVV10", "starting_structure": "a calculated one from the Alexandria database"}, "ground_state": {"method": "r²SCAN+rVV10", "program": "dft", "energy_above_hull_meV_per_atom": 107, "magnetic_order": "antiferromagnetic"}, "notes_on_the_results": {"notes": ["By Löwdin's projections, Bi's p orbital along the axis of Vzz holds 0.49 electrons, and the two across it 0.41 each on average. These counts move charge from anions to cations, so they compare only between sites with like neighbours, and to about 0.03 electron. In our tests an imbalance of under 0.2 electron followed the gradient poorly.", "The remaining notes are on the crystal's structure and ground state.", "The crystal's relaxation began in space group P2_1/c with 20 atoms in the primitive cell, and ended within 0.03 Å of the higher symmetry of space group Cmce."]}, "run_times": {"this_property": ["r²SCAN+rVV10 single point with electric field gradients (20 atoms, 150 k-points, spin-polarised, 800 eV cutoff): 1.8 min on 16 vCPUs (AMD EPYC).", "r²SCAN+rVV10 single point (20 atoms, 150 k-points, spin-polarised): 52 s on 16 vCPUs (AMD EPYC).", "Together these used 43 vCPU-minutes."]}}